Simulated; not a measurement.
{"subject": "A step of wet etching: the Sn–O bond of Sn(CH₃)(OH)₂–OSn(OH)₂CH₃, attacked in water by NH₃, with 3 further water molecules", "context": "The cluster is a free molecule that stands for one site of a tin-oxo resist, with no lattice to hold it. A metal starts with at most four neighbours here, fewer than it has in many solids, and so may react far more easily than its film. Its levels include its uptake of water, which is taken to be fast, so they aren't like for like with a nonmetal's. It can take up only the case's own few waters, which it shares with any second metal, so it may still have too few. The etchant is met in ammonia and the SC-1 clean. Clusters and etchants are crossed systematically, so this needn't be a workable etch, and one step's rate isn't a film's etch rate.", "cluster_smiles": "[CH3][Sn]([OH])([OH])[O:2][Sn:1]([CH3])([OH])[OH]", "etchant_smiles": "[NH3:3]", "numbered_atoms": "1 is the centre, 2 leaves it, and 3 or an atom like it attacks. Protons on N, O, S and halogens are free to move, so the names are of the starting forms.", "total_charge": 0, "method": {"search": "A learned potential (OrbMol-v2), with a correction for the solvent that we fitted to DFT, searched at random for the complexes, intermediates and saddles, with protons passing directly or by way of the other molecules. It kept only paths on which the named etchant breaks the named bond, though a water may bind the centre too, and which leave the cluster's other bonds whole. So an attack by another of the molecules, on another bond or on a capping group may be faster. It also left out structures with a further bridge to a metal, which can be much lower. Most of that search ran on a quicker network that we taught to copy the potential, which then refined the lowest. A second search tried more of the waters on each metal, and other ways of sharing them and their protons, at the minima and saddles of the likelier paths, and a third did so again at those that then seemed to decide the barrier. DFT converged those that seemed clearly lower, and ωB97M-V chose among them. B3LYP-D4 binds each of a metal's ligands about 10 kJ/mol more weakly than ωB97M-V. That, and its liking for H₃O⁺, were then allowed for in choosing those forms, the paths and the side wells. All structures are closed shells, so no path by way of radicals, or of the solid's own electrons and holes, was searched.", "structures_and_vibrations": "B3LYP-D4 in PySCF, in a C-PCM continuum of water with SMD's radii (but at least 2 Å for metals), then converged the lowest candidates, followed each saddle downhill to both its ends by relaxations in short steps, and gave the vibrations, by differences of its forces. Its basis is def2-SVP on H to F, and def2-TZVP on heavier atoms without the main groups' f functions, with diffuse functions on N, chalcogens and halogens. Every structure, vibration and energy here is from DFT or beyond. ", "energies": "Final energies are single points by PySCF, in the def2-TZVPD basis with density fitting, in SMD's continuum of water at 25 °C, with SMD18's radii for Br and I and at least 2 Å for each metal. Elements past Kr have def2's scalar-relativistic core potentials, and there is no other relativity, no spin–orbit coupling and no counterpoise correction. The second continuum is C-PCM, with 1.2 times the van der Waals radii (1.32 Å for H, and at least 2.4 Å for metals) and no surface tensions. The values in a vacuum are on the same structures. There most ions with two or more negative charges don't bind their last electrons, which only the basis holds in. CCSD(T) is a composite estimate of its basis limit in a vacuum, with ωB97M-V's solvation energy added: Hartree–Fock in quadruple zeta, MP2's correlation extrapolated from triple and quadruple zeta (both by PySCF), and Psi4's DLPNO-CCSD(T) less its local MP2 in triple zeta, with its normal cut-offs, but for a tight one on pairs and looser ones on triples. The bases are jun-cc-pV(n+d)Z for H, B to F and Al to Cl, cc-pwCVnZ for the d block, and aug-cc-pwCVnZ less its highest diffuse shell for the heavier p block, with core potentials from Cu on. The d block's outer cores and the heavier p block's d shells are correlated, and other cores are frozen. On 14 small reactions of ours, the local approximation was 0.014 eV (0.6% of their mean size) from canonical CCSD(T) on average, and at most 0.04 eV (3%), and bound every complex a little too weakly.", "charges_and_bond_orders": "Charges, Wiberg's bond orders (both in intrinsic atomic orbitals) and frontier levels are ωB97M-V's in SMD. Atoms are numbered by their lines in that point's own structure, and angles are in degrees.", "free_energies": "A free energy adds to each method's energy the zero-point and thermal terms of a rigid rotor and harmonic oscillator, with Grimme's free-rotor entropy for soft modes, at 1 mol/L. Each state is the lowest arrangement that was found for it, with no symmetry number or entropy of conformers, so values are for one bond. Changes of conformer and of hydrogen bonds, the moves of protons away from an intermediate's centre or within the reactants' and products' complexes, and a metal's uptake of water are all taken to be fast.", "barriers_and_rates": "The barrier is the largest rise in free energy along the path, from the separate reactants, their complex, or any intermediate that is reached before that rise's top. B3LYP-D4, with estimated thermal terms, judges which minima off the path are so reached. But where such a minimum seemed deep enough to raise the barrier, and its way in lay within about 30 kJ/mol of that top, ωB97M-V at 25 °C settles it for all methods. Every method's barrier is along the path that is lowest by ωB97M-V, which needn't be its own lowest. Rates are Eyring's, with no tunnelling or recrossing. The continuum is that of pure water at 25 °C at every temperature, which is a rough stand-in for a hot or concentrated bath, and its own entropy is counted in the energy. Bringing molecules together costs a gas's entropy here, so a barrier from the separate reactants probably grows too fast with temperature, by roughly 15 kJ/mol in 100 K, and these rates give no reliable activation energy."}, "known_errors": "These calculations missed their check against measurements, in every method. On 31 measured rates of molecules in water, ωB97M-V's barriers are 13 kJ/mol (17%) off on average, which is over a hundredfold in rate. It orders 49 of 53 clearly different pairs of molecules' rates rightly, but its differences are about as far off as the measured ones are large. Against 19 etch rates of Si, Ge and their compounds, each taken as one site's barrier, it's 27 kJ/mol (30%) off, and orders only 16 of 21 clear pairs rightly, so it doesn't predict selectivities. Its 22 activation energies are 30 kJ/mol (51%) too low on average. No molecule tested an oxidation, fluoride's attack on Si, or any bond of Si or Ge but Si–O, and nothing tested HfO₂, ZrO₂, a low-k film or any III–V compound but AlN. For metals, ωB97M-V's barriers are 15 kJ/mol (29%) too low on average for eight exchanges on dissolved Al and Ga. Against nine etch rates of metals' oxides they are 44 (54%) too low, and order only 8 of 14 clear pairs rightly. In our own tests, three new searches in place of the one, with an earlier and less thorough way of following them up, moved 102 barriers by 4 kJ/mol (6%) on average, 13 of them by over 10, and by at most 26. Converging and vibrating the structures again in a triple-zeta basis on every atom moved 21 smaller cases' barriers by 1.2 kJ/mol (1.4%) on average, and by at most 4. The forces leave out the grid's response. Adding it, on a finer grid, moved 34 structures' free energies by 0.3 kJ/mol on average (0.4% of a typical barrier), and by at most 3.", "separate_reactants": {"about": "The zero of every level is the cluster alone at 1 mol/L, and the etchant together with its waters at 1 mol/L, each in the continuum. Its metal has taken up no more water there, so the other levels include any that it then binds.", "cluster": {"centre": "Sn6", "centre's_charge": 1.85, "centre's_neighbours": [{"atoms": "Sn6–O5", "group": "O(Sn), which leaves", "length_ang": 2.002, "bond_order": 0.67, "charge": -1.05, "hydrogen_bonds_accepted": 0}, {"atoms": "Sn6–C7", "group": "CH₃", "length_ang": 2.119, "bond_order": 0.88, "charge": -0.85, "angle_from_the_leaving_atom": 118}, {"atoms": "Sn6–O8", "group": "OH", "length_ang": 2.014, "bond_order": 0.66, "charge": -0.97, "hydrogen_bonds_accepted": 0, "angle_from_the_leaving_atom": 102}, {"atoms": "Sn6–O9", "group": "OH", "length_ang": 2.014, "bond_order": 0.66, "charge": -0.97, "hydrogen_bonds_accepted": 0, "angle_from_the_leaving_atom": 102}], "highest_filled_eV": -10.614, "lowest_empty_eV": 0.125}, "etchant_with_its_waters": {"molecules": "NH₃ + 3 H₂O", "highest_filled_eV": -10.594, "imaginary_modes_counted_as_real_per_cm": ["14i"]}}, "mechanism": "binding first: the metal takes a new group, beside its waters or in place of one, and the bond breaks afterwards", "lowest_path_found": [{"point": "the reactants' complex", "molecules": "Sn₂C₂H₁₃O₇⁻ + NH₄⁺ + H₂O", "free_energy_at_25_C_kJ_per_mol": {"ωB97M-V": -13.8, "PBE0-D3(BJ)": -10.3, "r²SCAN-D4": -26.2, "LC-ωPBE-D3(BJ)": -13.5, "ωB97M-V in C-PCM": -27.3}, "energy_without_thermal_terms_by_ωB97M-V_kJ_per_mol": -96.5, "centre": "Sn6", "centre's_charge": 1.84, "centre's_neighbours": [{"atoms": "Sn6–O5", "group": "OH(Sn), which leaves", "length_ang": 2.285, "bond_order": 0.29, "charge": -0.87, "hydrogen_bonds_accepted": 0}, {"atoms": "Sn6–C7", "group": "CH₃", "length_ang": 2.129, "bond_order": 0.82, "charge": -0.88, "angle_from_the_leaving_atom": 90}, {"atoms": "Sn6–O8", "group": "OH", "length_ang": 2.018, "bond_order": 0.63, "charge": -0.93, "hydrogen_bonds_accepted": 1, "angle_from_the_leaving_atom": 86}, {"atoms": "Sn6–O9", "group": "OH", "length_ang": 2.07, "bond_order": 0.57, "charge": -0.99, "hydrogen_bonds_accepted": 0, "angle_from_the_leaving_atom": 170}, {"atoms": "Sn6–O11", "group": "OH", "length_ang": 2.038, "bond_order": 0.59, "charge": -0.91, "hydrogen_bonds_accepted": 1, "angle_from_the_leaving_atom": 79}]}, {"point": "saddle 1", "what": "Between the two ends of its descents, Sn6–N10 forms.", "unstable_mode_per_cm": "109i", "that_mode_mostly_changes": ["Sn6–N10"], "free_energy_at_25_C_kJ_per_mol": {"ωB97M-V": 4.4, "PBE0-D3(BJ)": 16.3, "r²SCAN-D4": 2.0, "LC-ωPBE-D3(BJ)": 9.5, "ωB97M-V in C-PCM": -8.0}, "energy_without_thermal_terms_by_ωB97M-V_kJ_per_mol": -67.3, "centre": "Sn6", "centre's_charge": 1.82, "centre's_neighbours": [{"atoms": "Sn6–O5", "group": "OH(Sn), which leaves", "length_ang": 2.052, "bond_order": 0.52, "charge": -0.86, "hydrogen_bonds_accepted": 0}, {"atoms": "Sn6–C7", "group": "CH₃", "length_ang": 2.126, "bond_order": 0.86, "charge": -0.84, "angle_from_the_leaving_atom": 136}, {"atoms": "Sn6–O8", "group": "OH₂", "length_ang": 2.425, "bond_order": 0.22, "charge": -0.76, "hydrogen_bonds_accepted": 0, "angle_from_the_leaving_atom": 78}, {"atoms": "Sn6–O9", "group": "OH", "length_ang": 2.002, "bond_order": 0.68, "charge": -0.96, "hydrogen_bonds_accepted": 0, "angle_from_the_leaving_atom": 99}, {"atoms": "Sn6–N10", "group": "NH₃", "length_ang": 3.071, "bond_order": 0.08, "charge": -0.85, "hydrogen_bonds_accepted": 1, "angle_from_the_leaving_atom": 64}, {"atoms": "Sn6–O13", "group": "OH", "length_ang": 2.068, "bond_order": 0.55, "charge": -0.93, "hydrogen_bonds_accepted": 1, "angle_from_the_leaving_atom": 93}]}, {"point": "intermediate 1", "what": "an intermediate with the bond whole, and a new group other than water on the metal", "molecules": "Sn₂C₂H₁₅NO₆ + 2 H₂O", "free_energy_at_25_C_kJ_per_mol": {"ωB97M-V": -32.5, "PBE0-D3(BJ)": -26.9, "r²SCAN-D4": -39.2, "LC-ωPBE-D3(BJ)": -32.1, "ωB97M-V in C-PCM": -41.0}, "energy_without_thermal_terms_by_ωB97M-V_kJ_per_mol": -107.8, "centre": "Sn6", "centre's_charge": 1.83, "centre's_neighbours": [{"atoms": "Sn6–O5", "group": "OH(Sn), which leaves", "length_ang": 2.168, "bond_order": 0.41, "charge": -0.88, "hydrogen_bonds_accepted": 0}, {"atoms": "Sn6–C7", "group": "CH₃", "length_ang": 2.13, "bond_order": 0.84, "charge": -0.86, "angle_from_the_leaving_atom": 96}, {"atoms": "Sn6–O8", "group": "OH", "length_ang": 2.017, "bond_order": 0.63, "charge": -0.92, "hydrogen_bonds_accepted": 1, "angle_from_the_leaving_atom": 90}, {"atoms": "Sn6–O9", "group": "OH", "length_ang": 2.011, "bond_order": 0.65, "charge": -0.92, "hydrogen_bonds_accepted": 1, "angle_from_the_leaving_atom": 88}, {"atoms": "Sn6–N10", "group": "NH₃", "length_ang": 2.3, "bond_order": 0.37, "charge": -0.79, "hydrogen_bonds_accepted": 0, "angle_from_the_leaving_atom": 170}]}, {"point": "saddle 2", "what": "Between the two ends of its descents, Sn6–O5 breaks.", "unstable_mode_per_cm": "48i", "that_mode_mostly_changes": ["O5–Sn6"], "free_energy_at_25_C_kJ_per_mol": {"ωB97M-V": -8.8, "PBE0-D3(BJ)": 1.0, "r²SCAN-D4": -16.2, "LC-ωPBE-D3(BJ)": -5.7, "ωB97M-V in C-PCM": -14.8}, "energy_without_thermal_terms_by_ωB97M-V_kJ_per_mol": -88.0, "centre": "Sn6", "centre's_charge": 1.81, "centre's_neighbours": [{"atoms": "Sn6–O5", "group": "OH(Sn), which leaves", "length_ang": 2.961, "bond_order": 0.08, "charge": -0.9, "hydrogen_bonds_accepted": 0}, {"atoms": "Sn6–C7", "group": "CH₃", "length_ang": 2.135, "bond_order": 0.81, "charge": -0.88, "angle_from_the_leaving_atom": 72}, {"atoms": "Sn6–O8", "group": "OH", "length_ang": 2.111, "bond_order": 0.49, "charge": -0.91, "hydrogen_bonds_accepted": 1, "angle_from_the_leaving_atom": 84}, {"atoms": "Sn6–O9", "group": "OH", "length_ang": 2.02, "bond_order": 0.62, "charge": -0.91, "hydrogen_bonds_accepted": 1, "angle_from_the_leaving_atom": 76}, {"atoms": "Sn6–N10", "group": "NH₃", "length_ang": 2.331, "bond_order": 0.34, "charge": -0.79, "hydrogen_bonds_accepted": 0, "angle_from_the_leaving_atom": 99}, {"atoms": "Sn6–O11", "group": "OH", "length_ang": 2.042, "bond_order": 0.6, "charge": -0.98, "hydrogen_bonds_accepted": 0, "angle_from_the_leaving_atom": 176}]}, {"point": "the products' complex", "molecules": "SnCH₈O₄ + SnCH₉NO₃ + H₂O", "free_energy_at_25_C_kJ_per_mol": {"ωB97M-V": -13.5, "PBE0-D3(BJ)": -7.4, "r²SCAN-D4": -23.2, "LC-ωPBE-D3(BJ)": -11.6, "ωB97M-V in C-PCM": -20.4}, "energy_without_thermal_terms_by_ωB97M-V_kJ_per_mol": -96.0, "centre": "Sn6", "centre's_charge": 1.83, "centre's_neighbours": [{"atoms": "Sn6–O5", "group": "OH(Sn), which leaves", "length_ang": 3.83, "bond_order": 0, "charge": -0.92, "hydrogen_bonds_accepted": 1}, {"atoms": "Sn6–C7", "group": "CH₃", "length_ang": 2.132, "bond_order": 0.83, "charge": -0.87}, {"atoms": "Sn6–O8", "group": "OH", "length_ang": 2.109, "bond_order": 0.49, "charge": -0.91, "hydrogen_bonds_accepted": 1}, {"atoms": "Sn6–O9", "group": "OH", "length_ang": 2.02, "bond_order": 0.64, "charge": -0.93, "hydrogen_bonds_accepted": 1}, {"atoms": "Sn6–N10", "group": "NH₃", "length_ang": 2.309, "bond_order": 0.36, "charge": -0.79, "hydrogen_bonds_accepted": 0}, {"atoms": "Sn6–O11", "group": "OH", "length_ang": 2.037, "bond_order": 0.59, "charge": -0.92, "hydrogen_bonds_accepted": 1}]}], "barrier": {"at_25_C_kJ_per_mol": {"ωB97M-V": 23.8, "PBE0-D3(BJ)": 27.9, "r²SCAN-D4": 28.1, "LC-ωPBE-D3(BJ)": 26.4, "ωB97M-V in C-PCM": 26.1}, "range_over_the_methods_kJ_per_mol": 4.3, "that_range_as_percent_of_ωB97M-V's_barrier": 18, "by_ωB97M-V_it_runs": "from intermediate 1 to saddle 2", "its_parts_by_ωB97M-V_kJ_per_mol": {"energy_in_a_vacuum": 34.9, "the_continuum": -15.0, "zero_point_energy": -1.0, "thermal_enthalpy": -3.2, "minus_T_times_entropy": 8.1}, "the_same_rise_by_the_structures'_B3LYP-D4_kJ_per_mol": 29.8}, "rates": [{"celsius": 25, "barrier_by_ωB97M-V_kJ_per_mol": 23.8, "log10_of_the_rate_per_second_with_1_mol_per_L_of_etchant": {"ωB97M-V": 8.6, "PBE0-D3(BJ)": 7.9, "r²SCAN-D4": 7.9, "LC-ωPBE-D3(BJ)": 8.2, "ωB97M-V in C-PCM": 8.2}}, {"celsius": 80, "barrier_by_ωB97M-V_kJ_per_mol": 24.9, "log10_of_the_rate_per_second_with_1_mol_per_L_of_etchant": {"ωB97M-V": 9.2, "PBE0-D3(BJ)": 8.6, "r²SCAN-D4": 8.8, "LC-ωPBE-D3(BJ)": 8.8, "ωB97M-V in C-PCM": 8.8}}], "ways_into_side_wells": [{"from": "the reactants' complex", "to": "an intermediate with the bond whole, and a new group other than water on the metal", "point": "saddle 3", "what": "Between the two ends of its descents, Sn6–N10 forms.", "unstable_mode_per_cm": "105i", "that_mode_mostly_changes": ["Sn6–N10"], "free_energy_at_25_C_kJ_per_mol": {"ωB97M-V": 13.8, "PBE0-D3(BJ)": 18.2, "r²SCAN-D4": 11.7, "LC-ωPBE-D3(BJ)": 15.5, "ωB97M-V in C-PCM": 7.9}, "energy_without_thermal_terms_by_ωB97M-V_kJ_per_mol": -51.8, "centre": "Sn6", "centre's_charge": 1.84, "centre's_neighbours": [{"atoms": "Sn6–O5", "group": "O(Sn), which leaves", "length_ang": 1.984, "bond_order": 0.68, "charge": -1.01, "hydrogen_bonds_accepted": 1}, {"atoms": "Sn6–C7", "group": "CH₃", "length_ang": 2.125, "bond_order": 0.86, "charge": -0.85, "angle_from_the_leaving_atom": 114}, {"atoms": "Sn6–O8", "group": "OH", "length_ang": 2.029, "bond_order": 0.62, "charge": -0.89, "hydrogen_bonds_accepted": 1, "angle_from_the_leaving_atom": 100}, {"atoms": "Sn6–O9", "group": "OH", "length_ang": 2.012, "bond_order": 0.64, "charge": -0.91, "hydrogen_bonds_accepted": 1, "angle_from_the_leaving_atom": 107}, {"atoms": "Sn6–N10", "group": "NH₃", "length_ang": 3.165, "bond_order": 0.06, "charge": -0.85, "hydrogen_bonds_accepted": 1, "angle_from_the_leaving_atom": 83}]}, {"from": "intermediate 1", "to": "an intermediate with the bond whole, and a new group other than water on the metal", "point": "saddle 4", "what": "Between the two ends of its descents, H25 moves from O13 to O3 and H27 moves from O5 to O13.", "unstable_mode_per_cm": "400i", "that_mode_mostly_changes": ["O13–H27", "O5–H27"], "free_energy_at_25_C_kJ_per_mol": {"ωB97M-V": 15.4, "PBE0-D3(BJ)": 13.0, "r²SCAN-D4": -2.0, "LC-ωPBE-D3(BJ)": 11.6, "ωB97M-V in C-PCM": 7.7}, "energy_without_thermal_terms_by_ωB97M-V_kJ_per_mol": -52.1, "centre": "Sn6", "centre's_charge": 1.83, "centre's_neighbours": [{"atoms": "Sn6–O5", "group": "OH(Sn), which leaves", "length_ang": 2.158, "bond_order": 0.41, "charge": -0.92, "hydrogen_bonds_accepted": 0}, {"atoms": "Sn6–C7", "group": "CH₃", "length_ang": 2.133, "bond_order": 0.81, "charge": -0.88, "angle_from_the_leaving_atom": 94}, {"atoms": "Sn6–O8", "group": "OH", "length_ang": 2.007, "bond_order": 0.67, "charge": -0.97, "hydrogen_bonds_accepted": 0, "angle_from_the_leaving_atom": 92}, {"atoms": "Sn6–O9", "group": "OH", "length_ang": 2.009, "bond_order": 0.66, "charge": -0.97, "hydrogen_bonds_accepted": 0, "angle_from_the_leaving_atom": 91}, {"atoms": "Sn6–N10", "group": "NH₃", "length_ang": 2.305, "bond_order": 0.36, "charge": -0.79, "hydrogen_bonds_accepted": 0, "angle_from_the_leaving_atom": 170}], "other_changing_bonds": [{"atoms": "O3–H25", "length_ang": 1.027, "bond_order": 0.66}, {"atoms": "O5–H27", "length_ang": 1.13, "bond_order": 0.51}, {"atoms": "O13–H25", "length_ang": 1.558, "bond_order": 0.19}, {"atoms": "O13–H27", "length_ang": 1.313, "bond_order": 0.34}]}], "net_reaction": {"about": "That bond's reaction with the neutral reagent, between separate molecules in the continuum with no explicit water, each at 1 mol/L but for water, which is pure. Against eight measured equilibria, ωB97M-V's net reactions are 28 kJ/mol (109%) too favourable for the four in which HF replaces a borate's OH, and 6 (47%) off on average for the rest.", "smiles": "N + [CH3][Sn]([OH])([OH])[O][Sn]([CH3])([OH])[OH] >> [CH3][Sn]([NH2])([OH])[OH] + [CH3][Sn]([OH])([OH])[OH]", "free_energy_at_25_C_kJ_per_mol": {"ωB97M-V": 19.4, "PBE0-D3(BJ)": 17.8, "r²SCAN-D4": 25.1, "LC-ωPBE-D3(BJ)": 16.4, "CCSD(T)": 23.2, "ωB97M-V in C-PCM": 25.6}, "energy_without_thermal_terms_by_ωB97M-V_kJ_per_mol": 45.8}, "starts_in_the_search": 10239, "series": ["Sn(OH)–OSn(OH)₂CH₃, with OH or CH₃ on the centre, in which what changes is the number of CH₃ groups on the centre", "Sn(CH₃)(OH)₂–OSn(OH)₂CH₃ with each etchant"], "structures_ang": {"the separate cluster": ["C 0.478 3.279 -1.339", "Sn 0.606 1.478 -0.224", "O 2.333 0.437 -0.178", "O 0.247 1.536 1.766", "O -0.559 -0.029 -0.794", "Sn -0.592 -1.748 0.231", "C -1.932 -3.265 -0.394", "O 1.352 -2.274 0.199", "O -0.909 -1.100 2.112", "H 0.717 3.039 -2.384", "H 1.204 3.986 -0.918", "H -0.548 3.657 -1.242", "H 3.039 0.895 0.306", "H -0.329 2.275 2.018", "H -1.854 -4.095 0.322", "H -2.945 -2.843 -0.394", "H -1.639 -3.589 -1.401", "H 1.882 -1.450 0.131", "H -0.551 -0.188 2.183"], "the reactants' complex": ["C 0.452 3.348 1.950", "Sn 0.026 1.899 0.441", "O 1.767 1.921 -0.723", "O -0.943 2.448 -1.286", "O 0.714 -0.035 0.865", "Sn -0.161 -2.132 0.619", "C -0.101 -2.387 2.733", "O -1.699 -1.239 -0.335", "O -0.793 -4.022 0.062", "N -0.880 0.006 -2.691", "O 1.506 -2.269 -0.546", "O 1.920 -0.258 -2.352", "O -1.842 1.127 0.997", "H 0.678 4.305 1.461", "H -0.421 3.450 2.609", "H 1.325 3.002 2.521", "H 1.824 2.740 -1.238", "H -1.886 2.584 -1.101", "H -0.728 -1.608 3.188", "H -0.481 -3.386 2.983", "H 0.940 -2.273 3.065", "H -1.872 -0.371 0.120", "H -1.006 -4.068 -0.883", "H -1.256 -0.598 -1.920", "H -0.997 0.996 -2.375", "H -1.363 -0.165 -3.576", "H 0.146 -0.171 -2.776", "H 1.581 -3.167 -0.906", "H 1.817 -1.008 -1.714", "H 1.910 0.553 -1.778", "H 1.660 -0.086 0.651", "H -1.840 0.866 1.931"], "saddle 1": ["C -2.678 0.082 2.129", "Sn -2.050 -1.008 0.414", "O -2.298 -0.334 -1.491", "O -3.604 -2.364 0.281", "O -0.213 0.258 0.298", "Sn 1.561 0.162 -0.727", "C 2.763 1.502 -1.858", "O -0.033 0.467 -2.529", "O 1.538 -1.784 -1.199", "N 0.850 2.892 0.485", "O -0.625 -2.464 0.429", "O 1.248 -2.019 2.450", "O 2.651 -0.142 1.004", "H -2.640 1.153 1.892", "H -3.699 -0.226 2.390", "H -1.983 -0.149 2.948", "H -2.964 -0.852 -1.969", "H -3.476 -3.000 -0.440", "H 2.144 2.351 -2.173", "H 3.132 0.950 -2.733", "H 3.596 1.831 -1.224", "H -0.927 0.115 -2.233", "H 0.206 -0.028 -3.328", "H 0.313 3.275 1.268", "H 2.879 0.693 1.441", "H 0.799 -2.190 -0.688", "H -0.267 1.193 0.585", "H 1.834 3.060 0.708", "H -1.034 -3.344 0.413", "H 0.559 -2.231 1.781", "H 1.787 -1.322 2.004", "H 0.632 3.473 -0.327"], "intermediate 1": ["C 0.882 -1.289 -4.034", "Sn -0.324 -0.296 -2.584", "O -2.836 0.566 2.176", "O -1.785 0.463 -3.848", "O 0.971 -0.957 -0.917", "Sn 0.857 -0.484 1.196", "C 2.638 -1.505 1.762", "O 0.785 1.486 0.767", "O -1.001 -1.255 1.200", "N 0.385 0.159 3.353", "O 0.160 1.553 -1.874", "O -1.695 -1.257 -1.426", "O -1.188 2.847 1.988", "H 0.546 -0.992 -5.036", "H 0.766 -2.373 -3.896", "H 1.930 -1.000 -3.875", "H -2.202 -0.110 1.834", "H 0.330 -0.647 3.983", "H 3.176 -1.818 0.858", "H 2.350 -2.379 2.363", "H 3.249 -0.817 2.361", "H -2.473 0.941 -3.361", "H -0.443 2.382 1.514", "H -0.513 0.650 3.409", "H -1.501 3.522 1.368", "H -0.400 2.237 -2.272", "H 1.896 -1.032 -1.199", "H -2.334 1.408 2.112", "H 0.587 1.590 -0.200", "H -1.315 -1.332 0.262", "H -2.599 -1.045 -1.709", "H 1.102 0.787 3.728"], "saddle 2": ["C 2.852 2.287 2.149", "Sn 1.563 1.489 0.654", "O 0.060 2.531 -0.218", "O 2.642 1.495 -1.102", "O 1.193 -0.468 0.336", "Sn -1.598 -1.149 -0.379", "C -0.812 -2.751 0.793", "O -2.102 0.113 1.237", "O -1.135 0.406 -1.583", "N -1.185 -2.316 -2.354", "O -3.548 -1.480 -0.887", "O -0.083 1.255 2.347", "O 1.174 0.234 -3.067", "H 2.398 3.213 2.527", "H 2.938 1.546 2.956", "H 3.831 2.487 1.696", "H -0.559 2.879 0.443", "H 2.923 2.390 -1.346", "H -0.600 -2.388 1.806", "H -1.585 -3.533 0.822", "H 0.100 -3.138 0.320", "H -2.680 0.839 0.953", "H -0.836 1.192 -1.071", "H 1.161 -0.944 1.180", "H -1.517 -3.283 -2.305", "H -0.184 -2.348 -2.568", "H -1.648 -1.873 -3.152", "H -4.140 -1.111 -0.214", "H -0.900 0.780 1.951", "H 0.211 0.716 3.098", "H 0.304 0.236 -2.599", "H 1.764 0.691 -2.420"], "the products' complex": ["C 2.583 -3.212 1.726", "Sn 1.800 -1.307 1.187", "O 0.334 -2.424 -0.248", "O 2.271 -0.365 -0.557", "O 0.133 -0.503 1.976", "Sn -1.483 0.841 -1.226", "C -2.745 1.536 -2.798", "O -0.750 -0.958 -2.048", "O 0.367 1.608 -0.965", "N -2.126 2.519 0.224", "O -2.111 -0.316 0.329", "O 0.618 2.218 1.743", "O 3.012 -0.102 2.340", "H 1.787 -3.788 2.216", "H 3.427 -3.058 2.412", "H 2.914 -3.725 0.813", "H -0.069 -1.848 -0.997", "H 1.037 0.882 -0.919", "H -3.788 1.345 -2.508", "H -2.581 2.615 -2.924", "H -2.500 0.995 -3.721", "H -0.183 -0.804 -2.820", "H 0.625 2.155 0.760", "H -1.519 2.523 1.051", "H -3.093 2.406 0.539", "H -2.052 3.444 -0.210", "H -2.206 -1.237 0.039", "H -0.659 -0.528 1.385", "H 0.430 1.282 1.992", "H 3.070 0.169 -0.420", "H 0.759 -3.178 -0.688", "H 2.698 0.816 2.314"], "saddle 3": ["C -0.892 -1.704 3.399", "Sn -0.863 -0.140 1.962", "O -0.820 1.842 2.367", "O -2.820 -0.059 1.379", "O -0.107 -0.483 0.139", "Sn 1.190 0.481 -1.012", "C 2.302 -0.772 -2.319", "O 2.277 1.427 0.416", "O 0.216 2.073 -1.761", "N -0.979 -0.101 -3.242", "O 1.493 0.166 2.623", "O -1.195 -2.594 -1.133", "O -1.476 3.265 0.088", "H -1.881 -2.180 3.367", "H -0.702 -1.266 4.388", "H -0.103 -2.422 3.139", "H 0.044 2.116 2.712", "H -2.968 0.647 0.730", "H 2.499 -0.213 -3.242", "H 3.238 -1.045 -1.815", "H 1.690 -1.661 -2.520", "H 3.220 1.484 0.192", "H -0.356 1.634 -2.431", "H -0.495 -0.339 -4.111", "H -1.125 -0.979 -2.733", "H -1.907 0.235 -3.509", "H 1.938 0.643 1.866", "H 1.951 -0.686 2.701", "H -0.455 -3.184 -1.339", "H -0.782 -1.835 -0.643", "H -1.250 2.792 0.922", "H -0.882 2.856 -0.583"], "saddle 4": ["C 3.122 0.959 -1.043", "Sn 1.422 -0.128 -1.711", "O 0.475 1.899 -2.490", "O 0.913 -0.626 -3.594", "O -0.255 -0.172 -0.566", "Sn -0.444 -0.653 1.529", "C 0.089 1.301 2.196", "O 0.862 -2.169 1.368", "O -2.341 -1.255 1.257", "N -0.769 -1.537 3.633", "O 1.975 -2.046 -1.157", "O -3.673 -0.231 -1.031", "O -1.762 1.609 -1.283", "H 2.795 1.608 -0.220", "H 3.509 1.561 -1.875", "H 3.874 0.238 -0.696", "H 0.952 2.678 -2.165", "H -1.080 -2.511 3.585", "H 0.047 1.352 3.292", "H 1.106 1.508 1.836", "H -0.617 2.013 1.747", "H 1.102 -1.567 -3.743", "H -2.739 -0.931 0.417", "H -1.479 -1.018 4.159", "H -0.461 1.945 -2.072", "H 1.468 -2.723 -1.632", "H -0.979 0.652 -0.840", "H -3.009 0.500 -1.195", "H 1.289 -2.181 0.476", "H -3.608 -0.808 -1.806", "H -1.874 2.253 -0.568", "H 0.091 -1.521 4.189"]}, "run_times": ["search by a learned potential (OrbMol-v2) plus a model of solvation (32 atoms): 928 s on 32 vCPUs (AMD EPYC).", "convergence of saddles, with the descents to their ends, by B3LYP-D4 in C-PCM water, in PySCF, 7 runs (32 atoms): 386 to 1,275 s each on 16 vCPUs (AMD EPYC).", "relaxation of the lowest candidates by B3LYP-D4 in C-PCM water, in PySCF, 7 runs (32 atoms): 271 to 853 s each on 16 vCPUs (AMD EPYC, Intel Xeon).", "search by a learned potential (OrbMol-v2) plus a model of solvation, 7 runs (11 to 32 atoms): 76 to 1,857 s each on 16 vCPUs (AMD EPYC, Intel Xeon).", "vibrations by B3LYP-D4 in C-PCM water, in PySCF, 11 runs (32 atoms): 856 to 1,490 s each on 32 vCPUs (AMD EPYC, Intel Xeon).", "def2-TZVPD single points in PySCF, in four functionals in SMD water, and in ωB97M-V also in C-PCM and a vacuum, 13 runs (32 atoms): 817 to 1,263 s each on 8 vCPUs (AMD EPYC, Intel Xeon).", "relaxation of the lowest candidates by B3LYP-D4 in C-PCM water, in PySCF (19 atoms): 281 s on 8 vCPUs (AMD EPYC).", "vibrations by B3LYP-D4 in C-PCM water, in PySCF (19 atoms): 412 s on 16 vCPUs (Intel Xeon).", "relaxation of the lowest candidates by B3LYP-D4 in C-PCM water, in PySCF, 4 runs (4 to 13 atoms): 19 to 129 s each on 4 vCPUs (AMD EPYC, Intel Xeon).", "vibrations by B3LYP-D4 in C-PCM water, in PySCF, 4 runs (4 to 13 atoms): 12 to 199 s each on 4 vCPUs (AMD EPYC, Intel Xeon).", "search by a learned potential (OrbMol-v2) plus a model of solvation (4 atoms): 14 s on 4 vCPUs (AMD EPYC).", "def2-TZVPD single points in PySCF, in four functionals in SMD water, and in ωB97M-V also in C-PCM and a vacuum, 5 runs (4 to 19 atoms): 14 to 623 s each on 4 vCPUs (AMD EPYC, Intel Xeon)."]}